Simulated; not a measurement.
{"material": "amorphous In₅₀Zn₅₀ oxide", "nominal_atomic_percent": {"In": 22.22, "O": 55.56, "Zn": 22.22}, "how_its_cells_were_made": "The learned potential PET-MAD-S 1.6 cooled 6 melts of about 99 atoms (starting temperature 2900 to 3400 K) at 63 to 75 K/ps, with its pressure corrected to DFT's, to 45% of their starting temperature, and then to 300 K in a few ps. VASP, in r²SCAN+rVV10 without spin, then relaxed each glass's atoms and volume at 0 K. Springs kept the hot anions from pairing. So fast a quench leaves more disorder than a real glass has, and the composition may really crystallise or unmix.", "cell": "Number 6 of 6. One cell's values scatter about the glass's.", "atoms_in_the_cell": {"In": 22, "O": 55, "Zn": 22}, "structure": {"method": "A learned potential's quench, last relaxed in r²SCAN+rVV10 by our DFT code.", "cubic_cell_side_angstrom": 10.753, "positions_angstrom": {"In": [[0.38, 9.73, 4.18], [9.24, 4.7, 0.37], [9.14, 9.64, 7.32], [10.12, 7.74, 1.77], [6.36, 0.32, 4.68], [6.05, 5.55, 5.76], [2.24, 3.05, 8.23], [8.41, 2.49, 5.72], [10.03, 2.2, 2.86], [5.86, 8.88, 7.17], [9.45, 2.01, 8.74], [3.2, 6.14, 7.11], [0.56, 7.01, 9.67], [8.99, 5.58, 7.44], [6.42, 6.69, 9.39], [5.65, 3.67, 8.51], [7.45, 9.57, 10.09], [0.55, 10.26, 9.75], [5.26, 9.92, 1.87], [3.95, 0.5, 9.76], [2.57, 8.13, 1.99], [6.88, 7.29, 1.89]], "O": [[1.66, 4.67, 7.15], [9.73, 5.81, 9.3], [6.15, 2.04, 6.09], [6.0, 5.54, 2.69], [9.4, 0.95, 6.82], [9.65, 8.9, 5.42], [4.58, 8.11, 2.73], [4.75, 7.44, 8.16], [10.53, 2.59, 4.91], [10.04, 0.12, 2.81], [2.91, 5.99, 1.71], [7.48, 5.8, 0.3], [8.51, 8.72, 1.0], [0.06, 5.92, 0.98], [6.98, 9.47, 3.33], [2.59, 9.91, 8.85], [1.19, 3.01, 2.33], [9.38, 3.57, 7.29], [9.14, 10.67, 9.34], [6.95, 5.35, 7.79], [2.29, 10.05, 3.19], [4.78, 0.65, 3.32], [3.55, 1.6, 0.77], [0.81, 7.81, 3.29], [7.86, 1.72, 3.8], [6.26, 2.96, 1.47], [4.19, 6.29, 5.06], [7.65, 8.24, 8.41], [9.06, 4.06, 2.51], [6.89, 0.2, 0.88], [2.68, 2.03, 5.56], [5.67, 10.34, 8.9], [0.9, 8.51, 0.45], [7.52, 4.36, 4.92], [9.2, 2.68, 10.75], [0.88, 0.83, 0.48], [5.95, 8.15, 0.16], [5.0, 5.04, 10.0], [2.05, 7.6, 6.24], [1.4, 5.04, 4.2], [7.12, 2.27, 8.99], [2.55, 6.74, 9.3], [4.11, 2.18, 8.54], [6.57, 7.56, 5.58], [8.6, 7.03, 3.13], [1.41, 10.44, 5.81], [4.64, 9.81, 5.6], [4.56, 4.42, 6.89], [7.22, 10.3, 6.49], [0.8, 1.55, 8.35], [0.1, 8.71, 8.35], [4.12, 3.55, 3.68], [9.94, 5.9, 5.65], [3.6, 9.58, 0.55], [1.91, 3.98, 10.08]], "Zn": [[7.34, 1.98, 0.21], [3.13, 5.35, 10.6], [7.13, 3.55, 3.12], [9.01, 5.36, 4.0], [2.29, 0.26, 1.6], [4.59, 2.29, 2.27], [4.43, 2.88, 5.59], [0.36, 4.23, 5.81], [3.64, 8.36, 9.62], [0.89, 6.78, 5.0], [1.67, 2.56, 0.49], [2.17, 3.18, 4.06], [6.4, 0.95, 7.71], [1.2, 5.06, 2.28], [3.18, 0.18, 4.84], [4.09, 5.49, 3.26], [4.68, 8.12, 4.64], [0.59, 1.35, 6.33], [1.77, 9.18, 7.22], [8.07, 8.28, 4.6], [8.32, 10.39, 2.2], [5.88, 4.74, 0.92]]}}, "density": {"method": "The volume that VASP's r²SCAN+rVV10 gave after the learned potential's quench.", "known_error": "It was 4% from the measured density (root mean square) in 45 oxide glasses and dense films.", "g_per_cm3": 6.47}, "thermal_conductivity": {"method": "Calculated by the harmonic theory of Allen and Feldman, in r²SCAN+rVV10 without spin, by our plane-wave PAW DFT code. That relaxed the cell's atoms again at its volume, to 0.003 eV/Å, and found its force constants by perturbation theory, at 500 eV and Γ. They were interpolated to 4×4×4 wavevectors, with the long-ranged forces of the Born charges. A mode's diffusivity sums its couplings to the others by the heat flux, and we gave that sum's delta function a Gaussian's standard deviation of 0.98 meV, which is four spacings of the lower half of the modes. The modes have Bose–Einstein statistics, and the structure is frozen at every temperature. Anharmonicity, the long free paths of sound waves, any electrons' heat and a film's interfaces are left out.", "known_error": "It usually reads low, and it failed its check on films. For about 55 bulk oxide glasses at room temperature, it gave a median 0.8 of the measured value, and 0.65 to 1.1 for eight in ten. About a quarter of those were measured as diffusivities, which we multiplied by our own heat capacities. For 19 oxide and nitride films the median was 0.8 too, but that range was 0.5 to 1.6, and it predicted the changes between one laboratory's films no better than assuming none. In–Zn and In–Ga–Zn oxides read 0.45 to 0.75, and no oxide of Hf or Zr could be checked. Other temperatures are nearly unchecked, and the cold values can be much lower still, as Si₃N₄'s was at 100 K.", "cautions": ["Some of these results are doubtful; see the notes after them."], "at_300_k_w_per_m_k": 0.798, "along_x_y_and_z_at_300_k_w_per_m_k": [0.761, 0.82, 0.814], "by_temperature_w_per_m_k": {"100 K": 0.471, "150 K": 0.605, "200 K": 0.696, "250 K": 0.757, "300 K": 0.798, "400 K": 0.847, "500 K": 0.873, "600 K": 0.888}, "notes_on_the_results": {"cautions": ["In this cell, some interpolated modes away from Γ are imaginary, and are left out."]}}, "dielectric_response": {"method": "Perturbation theory in r²SCAN+rVV10 by our DFT code, on a shifted 2×2×2 mesh, with the ions' part from the harmonic modes at Γ. One soft mode can dominate that part in a cell.", "known_error": "These weren't themselves checked against measurements. In 356 oxide cells both constants were a median 2% above those of a method in VASP, whose static constant erred by about 25% against measured oxides. That one was 1.6 to 1.8 times too high for five of nine films with much La or Zr, and only 0.4 to 0.6 of the four highest measured constants, those of Nb₂O₅, SrTa₂O₆, LaLuO₃ and a bismuth borate.", "electronic_dielectric_constant": 4.63, "static_dielectric_constant": 14.1, "mean_born_charges_e": {"In": 3.23, "O": -2.14, "Zn": 2.12}}, "run_times": ["r²SCAN+rVV10 relaxation, perturbation theory with a field and Allen–Feldman sums in our DFT code (99 atoms): 714 s on 16 vCPUs (AMD EPYC)."]}